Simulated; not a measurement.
{"formula": "BaMnPuSe4", "space_group": "P2_1/m", "property": "orbital make-up of the electronic states", "method": {"name": "r²SCAN+rVV10, with Löwdin's projections of the states", "program": "our DFT code", "known_error": "In our tests on 61 crystals, our DFT code and VASP agreed within 0.05 eV on a centre and 1 point on a share nine times in ten, but another choice of orbitals often changes a share by 10 to 60% of itself, and typically moves a centre by 0.1 eV, or by 0.3 for an early metal's d and 0.7 for a metal's p."}, "notes": ["Our DFT code projects the states on free atoms' orbitals, made orthogonal by Löwdin's method, and our own script averages over energy, so counts and shares are approximate.", "A shell's centre is the mean energy of the middle 80% of its filled states, over all its element's atoms, and its marks are the means around their 10% and 90% points. Its count includes its share of the bonds, so a formally empty shell has one too.", "Energies are from the valence-band top, and states are counted down to −12 eV, or −17 for Ba 5p, Pu 6d and Se 4p. A shell may have gaps between its marks, so its centre is a mean and needn't be a level. Weight in a distant band can pull a mark far out, and the centre too.", "In reality the 5f states of Pu are much changed by spin–orbit coupling and by correlation, which are left out, so their figures are only a rough guide.", "The shares of the highest filled and the lowest empty state are means over any states that are degenerate with them. Those within 0.3 eV can differ, since a flatter band nearby can outweigh that state.", "The rest of the states lies in shells that aren't named, such as most elements' outer s, or in no orbital, as between the atoms. Most metals' empty p shells aren't projected on, so their neighbours' counts and shares take in part of that weight.", "The empty d shell of Ba is projected on for the shares, and not for the counts.", "The d shells of Ba and Pu are wide enough to take in part of the neighbours' states, so their weight in the filled states can be too high.", "These states are calculated without spin–orbit coupling, which would split Ba 5p and Se 4p.", "The remaining notes are on the crystal's structure and ground state.", "A partly filled 5f shell has several states in r²SCAN, and a calculation can end in one that is up to 0.1 eV per atom above the lowest, with another gap and another ranking of the magnetic orders.", "r²SCAN puts the filled 5f levels of plutonium too high and the empty ones too low, so the real gap may be much wider than r²SCAN's.", "With spin–orbit coupling a gap in r²SCAN+rVV10 is usually too narrow, so it needn't be nearer the real one than the gap without.", "r²SCAN+rVV10 can choose the wrong magnetic order, or give one to a crystal that really has none."], "caution": "The crystal's structure or ground state is in some doubt; see the notes after the results.", "values": {"filled_shells": {"Ba 5p": {"electrons_per_atom": 6.0, "centre_eV": -12.88, "lower_mark_eV": -13.6, "upper_mark_eV": -11.9}, "Mn 3d": {"electrons_per_atom": 5.4, "centre_eV": -2.81, "lower_mark_eV": -4.1, "upper_mark_eV": -0.8}, "Pu 6d": {"electrons_per_atom": 2.1, "centre_eV": null, "lower_mark_eV": null, "upper_mark_eV": -1.1}, "Pu 5f": {"electrons_per_atom": 5.3, "centre_eV": -0.72, "lower_mark_eV": -1.8, "upper_mark_eV": -0.1}, "Se 4p": {"electrons_per_atom": 4.8, "centre_eV": -2.49, "lower_mark_eV": -4.3, "upper_mark_eV": -0.8}}, "shares_within_0.3_eV_of_the_valence_band_top_percent": {"Pu 5f": 71, "Se 4p": 20, "Mn 3d": 5, "Pu 6d": 1, "Ba 5d": 1, "the rest": 2}, "shares_within_0.3_eV_of_the_conduction_band_bottom_percent": {"Pu 5f": 69, "Se 4p": 20, "Mn 3d": 6, "Pu 6d": 2, "Ba 5d": 1, "the rest": 2}, "shares_of_the_highest_filled_state_percent": {"Pu 5f": 56, "Se 4p": 31, "Mn 3d": 10, "Ba 5d": 1, "Pu 6d": 1, "the rest": 1}, "shares_of_the_lowest_empty_state_percent": {"Se 4p": 61, "Mn 3d": 16, "Pu 5f": 12, "Pu 6d": 3, "Ba 5d": 1, "the rest": 7}}, "structure": {"cell": {"a": 7.173, "b": 6.145, "c": 8.994, "beta": 107.8}, "sites": [["Ba", "2e", 0.2394, 0.25, 0.4394], ["Mn", "2e", 0.7429, 0.25, 0.8183], ["Pu", "2e", 0.2427, 0.25, 0.9374], ["Se", "2e", 0.9311, 0.25, 0.6336], ["Se", "2e", 0.9312, 0.25, 0.0918], ["Se", "4f", 0.4809, 0.5142, 0.774]], "relaxed_in": "r²SCAN+rVV10", "starting_structure": "a calculated one from the Alexandria database"}, "ground_state": {"method": "r²SCAN+rVV10", "program": "our DFT code", "energy_above_hull_meV_per_atom": 58, "magnetic_order": "antiferromagnetic"}, "notes_on_the_results": {"notes": ["Part of Pu 6d lies far down, among the s bands, which pull its lower mark down to −12.8 eV, and can pull its centre too, which comes out at −4.48 eV, so neither is given as a value.", "The highest energy at which Ba 5p holds most of the states is −12.63 eV, with no empty range between that and the next filled states.", "The remaining notes are on the crystal's structure and ground state.", "The ground state's moments on plutonium are the spins alone, without the orbital moments that spin–orbit coupling brings. The real moments on plutonium, and their order, may be quite different, or they may vanish.", "In its magnetic order, a distortion shifts atoms by up to 0.02 Å, which is averaged out in the structure that is given.", "The ground state's band edges weren't searched for again with spin–orbit coupling, so its gap with that may be too wide."]}, "run_times": {"this_property": ["Our DFT code, r²SCAN+rVV10 single point with density of states, 2 runs (28 atoms, 4×4×4 k-mesh, 252-point k-mesh for the density of states, spin-polarised): 19 to 23 min each on 16 vCPUs (Intel Xeon).", "Of these, the runs added for the analysis of the shells (methods run: r²SCAN+rVV10) used 5.0 vCPU-hours.", "Of these, the runs added for the analysis of the band edges (methods run: r²SCAN+rVV10) used 6.0 vCPU-hours.", "A calculation may also rest on runs that weren't added for it."]}}